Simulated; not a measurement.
{"material": "amorphous SiO₂/largely crystalline HfO₂ with an oxide layer of 75% Po and 25% Ra", "family": "dipole layers between amorphous silica and largely crystalline hafnia", "design": {"dopant": "Ra", "codopant": "Po", "share": 75}, "added_cations_1e14_per_cm2": {"Po": 5.44, "Ra": 1.81}, "method": "Learned potentials made this structure. NEP89 quenched the two films, and PET-MAD relaxed them, and then, with every mass set to 25 u, melted the middle of the stack at 5000 K, held it at 3200 K for 4.5 ps, cooled it to 1400 K in 9 ps and then to 100 K, and relaxed it. r²SCAN at 500 eV (PAW, Γ point, dipole correction) then relaxed it for up to 12 steps, towards 0.12 eV/Å. Atoms tagged 0 stayed where the potentials put them, and those tagged 2 moved as one body. The undoped stacks' and crystalline oxides' values were calculated beforehand in the DFT code, with the same PAW files. A threshold shift is the vacuum step of a blank, which is the same stack with a layer of HfO₂, less this stack's.", "check_against_measurements": "This method missed its check: for six elements, differences between mean shifts were 0.32 V off, where 0.25 was allowed and predicting no change gives 0.44. That supports a large change's direction, and not its size. The other quantities are unchecked. No measured shift was compared for Po. No measured shift was compared for Ra.", "limits": "There is no silicon channel, gate metal or fixed charge, and the layer was put at the interface by hand. The potentials have no explicit long-range electrostatics. PET-MAD's energies favour large dipoles more than r²SCAN's do, so it probably exaggerates differences between layers. The slab's free faces can set its gap. The melt's height is fixed by an assumed volume for each oxide, which the added thickness mostly repeats.", "note": "This is one small glass. Its step scatters from glass to glass by 0.6 to 1.2 V, depending on the layer, so only the mean of many is a prediction. A state's shares are as the DFT code divides it among the atoms, and another division would give other shares.", "zero_of_the_shifts": "The blank only adds HfO₂ to HfO₂, which should shift nothing, yet its vacuum step lies 0.26 ± 0.05 V from that of the stack with no layer, for an unknown cause. So the zero of these shifts is unsure by about that much, and those from the blank were mostly more negative than the measured ones.", "threshold_shift_of_all_cells_V": {"mean": -1.266, "standard_error": 0.074, "cells": 126, "mean_from_the_stack_with_no_layer": -0.997}, "r2SCAN": {"vacuum_step_hafnia_less_silica_eV": -0.144, "slab_gap_eV": 2.87, "highest_filled_state_shares": {"Si": 0.0, "O": 0.96, "Hf": 0.04, "Po": 0.0, "Ra": 0.0}, "lowest_empty_state_shares": {"Si": 0.04, "O": 0.47, "Hf": 0.01, "Po": 0.48, "Ra": 0.0}, "threshold_shift_V": -1.998, "largest_force_left_eV_per_angstrom": 0.063, "dopants": {"Po": {"effective_coordination_number": 4.17, "oxygen_bond_angstrom": 2.111, "share_of_its_oxygens_on_Si": 0.48, "share_of_its_oxygens_on_Hf": 0.38}, "Ra": {"effective_coordination_number": 8.38, "oxygen_bond_angstrom": 2.914, "share_of_its_oxygens_on_Si": 0.26, "share_of_its_oxygens_on_Hf": 0.68}}, "Si_O_Si_bridges": 42, "oxygens_on_one_Si": 12, "O_O_bonds": 0}, "structure_from_the_learned_potentials": {"cell_angstrom": [10.5, 10.5, 30.0], "elements": "Si Si O O O Si O Si Si O O Si O O Si O O O O O O Si O O Si Si Si Si O O O Si O O O O Si O Si O O O O O Si O O O Si O O Si O Si O O Si O O O Si O Si O O O O O Si O Si O Hf O Hf O O O O O O O O O Hf Hf Hf Hf O O O O O O O Hf Hf Hf O O O O O Hf Hf O O O O Hf O Hf O O O Hf O Hf Hf O Hf O O Hf O O O O Hf Hf Hf O Hf O O O O O Hf O Hf O O O O O O Po O Ra Po O O O O O Po O Ra O O Po O O Po Po", "tags": "1101001110111000010010110100001001100010000000110111110001011111001110111111111111212121212221121122212222212222121221221212122121211121211112221111111111111111111111", "positions_angstrom": [[8.017, 4.447, 13.33], [5.712, 7.516, 9.646], [6.332, 1.3, 5.351], [1.377, 3.513, 11.543], [5.314, 8.679, 8.558], [4.929, 1.329, 6.204], [3.209, 0.914, 12.376], [8.001, 3.246, 10.596], [9.651, 6.841, 12.55], [9.841, 3.925, 7.078], [7.101, 1.892, 10.699], [1.142, 8.451, 14.032], [0.33, 5.842, 12.027], [1.359, 10.039, 5.597], [8.41, 9.022, 7.545], [3.289, 8.158, 5.778], [5.456, 6.79, 6.574], [7.475, 4.212, 11.793], [3.045, 9.826, 7.79], [9.927, 9.384, 7.116], [4.484, 6.579, 10.183], [8.284, 3.799, 7.54], [4.113, 8.937, 12.414], [4.224, 7.886, 15.233], [10.483, 0.13, 6.243], [8.308, 8.967, 16.732], [7.74, 1.018, 6.125], [6.879, 6.454, 7.269], [4.402, 2.863, 6.285], [0.426, 1.409, 7.113], [1.11, 1.661, 13.845], [3.821, 6.833, 6.557], [3.861, 0.31, 5.514], [5.71, 0.443, 12.3], [7.9, 1.39, 13.305], [8.003, 7.577, 6.94], [0.567, 2.962, 7.504], [3.082, 6.84, 8.035], [0.463, 2.514, 10.662], [7.867, 2.301, 7.112], [8.279, 9.181, 9.137], [9.19, 0.723, 5.372], [6.716, 6.516, 8.888], [3.444, 5.372, 5.93], [4.472, 10.071, 8.564], [1.948, 3.514, 6.93], [9.121, 7.568, 16.716], [4.235, 10.437, 10.123], [2.856, 9.693, 6.16], [8.454, 6.018, 13.283], [9.442, 2.742, 11.068], [3.406, 5.802, 9.206], [6.537, 8.159, 10.871], [7.235, 0.846, 11.946], [8.104, 3.951, 9.131], [0.556, 2.949, 9.122], [3.469, 4.04, 6.88], [3.019, 5.142, 12.451], [7.447, 10.14, 6.907], [4.532, 5.348, 14.721], [4.286, 10.37, 11.743], [9.106, 7.643, 11.241], [1.689, 5.096, 11.542], [9.046, 10.274, 15.988], [3.98, 4.497, 8.385], [5.157, 0.792, 7.738], [2.06, 5.555, 10.034], [8.142, 10.073, 11.559], [1.604, 0.741, 12.622], [7.414, 4.981, 6.844], [8.066, 8.737, 10.682], [1.036, 7.046, 18.203], [0.501, 0.348, 20.672], [8.843, 0.338, 20.464], [7.73, 2.164, 20.097], [7.646, 4.082, 19.301], [9.464, 8.121, 21.076], [7.846, 9.341, 18.228], [10.473, 2.746, 16.08], [2.741, 0.234, 20.548], [7.195, 1.66, 18.252], [9.364, 3.213, 21.047], [2.426, 9.658, 24.641], [5.049, 0.267, 19.278], [2.424, 2.974, 23.115], [3.102, 3.95, 17.687], [5.924, 8.223, 23.121], [2.594, 7.487, 16.796], [4.174, 6.82, 22.635], [5.908, 2.392, 20.928], [9.426, 9.654, 24.645], [7.674, 9.342, 22.828], [2.424, 1.598, 24.588], [10.179, 7.855, 13.678], [4.155, 4.08, 19.409], [4.176, 0.309, 24.212], [5.386, 1.311, 17.536], [7.879, 5.422, 20.71], [2.425, 6.849, 24.59], [0.675, 9.342, 22.825], [0.677, 6.821, 22.634], [0.557, 1.862, 19.494], [0.674, 4.092, 22.822], [5.924, 2.975, 23.115], [7.676, 0.308, 24.214], [2.422, 4.407, 24.642], [7.673, 6.822, 22.634], [2.002, 5.541, 20.605], [4.173, 1.571, 22.631], [7.675, 5.558, 24.214], [0.677, 1.57, 22.629], [9.425, 2.974, 23.115], [7.605, 6.99, 19.574], [5.926, 4.403, 24.644], [6.883, 8.597, 15.93], [4.174, 5.558, 24.216], [7.676, 1.57, 22.63], [7.814, 8.965, 20.18], [0.675, 5.558, 24.213], [9.425, 6.845, 24.588], [0.727, 3.88, 20.275], [4.175, 4.092, 22.827], [4.545, 7.083, 19.532], [9.425, 8.224, 23.119], [1.184, 4.177, 18.288], [4.178, 9.344, 22.824], [9.425, 1.594, 24.584], [10.01, 5.613, 20.035], [2.426, 8.225, 23.118], [3.982, 1.862, 20.333], [0.676, 0.309, 24.211], [6.414, 1.061, 15.612], [4.042, 9.055, 19.961], [3.508, 1.961, 18.242], [5.924, 9.652, 24.649], [2.778, 3.228, 15.664], [9.425, 4.405, 24.642], [2.406, 2.948, 21.069], [4.097, 5.652, 20.731], [2.509, 8.119, 21.044], [0.766, 7.311, 20.331], [5.926, 1.592, 24.582], [7.675, 4.092, 22.825], [5.922, 6.844, 24.59], [9.279, 3.574, 13.852], [5.977, 5.248, 21.187], [3.197, 8.781, 18.089], [0.925, 3.651, 14.578], [4.31, 10.493, 16.323], [6.195, 6.091, 17.561], [8.385, 1.733, 15.278], [5.157, 3.322, 16.671], [6.889, 4.055, 14.446], [5.95, 8.821, 20.959], [2.142, 7.234, 13.602], [3.56, 5.816, 17.216], [5.42, 9.639, 14.902], [0.898, 1.041, 11.171], [1.34, 0.423, 17.27], [1.305, 9.726, 13.063], [0.99, 5.708, 15.886], [4.777, 3.376, 14.666], [0.611, 9.298, 19.517], [1.421, 8.729, 15.592], [10.198, 5.738, 17.429], [4.073, 6.83, 13.253]]}, "structure_after_r2SCAN": {"cell_angstrom": [10.5, 10.5, 30.0], "elements": "Si Si O O O Si O Si Si O O Si O O Si O O O O O O Si O O Si Si Si Si O O O Si O O O O Si O Si O O O O O Si O O O Si O O Si O Si O O Si O O O Si O Si O O O O O Si O Si O Hf O Hf O O O O O O O O O Hf Hf Hf Hf O O O O O O O Hf Hf Hf O O O O O Hf Hf O O O O Hf O Hf O O O Hf O Hf Hf O Hf O O Hf O O O O Hf Hf Hf O Hf O O O O O Hf O Hf O O O O O O Po O Ra Po O O O O O Po O Ra O O Po O O Po Po", "tags": "1101001110111000010010110100001001100010000000110111110001011111001110111111111111212121212221121122212222212222121221221212122121211121211112221111111111111111111111", "positions_angstrom": [[7.948, 4.621, 13.262], [5.73, 7.524, 9.656], [6.332, 1.3, 5.351], [1.441, 3.657, 11.535], [5.314, 8.679, 8.558], [4.929, 1.329, 6.204], [3.25, 1.094, 12.38], [8.025, 3.339, 10.624], [9.642, 6.98, 12.545], [9.841, 3.925, 7.078], [7.198, 1.952, 10.735], [1.03, 8.694, 14.054], [0.345, 5.971, 12.09], [1.359, 10.039, 5.597], [8.41, 9.022, 7.545], [3.289, 8.158, 5.778], [5.456, 6.79, 6.574], [7.417, 4.365, 11.724], [3.045, 9.826, 7.79], [9.927, 9.384, 7.116], [4.509, 6.584, 10.18], [8.284, 3.799, 7.54], [4.016, 9.08, 12.252], [4.065, 8.386, 15.212], [10.483, 0.13, 6.243], [8.121, 9.416, 16.658], [7.74, 1.018, 6.125], [6.879, 6.454, 7.269], [4.402, 2.863, 6.285], [0.426, 1.409, 7.113], [1.207, 1.927, 13.9], [3.821, 6.833, 6.557], [3.861, 0.31, 5.514], [5.727, 0.515, 12.224], [7.893, 1.398, 13.371], [8.003, 7.577, 6.94], [0.567, 2.962, 7.504], [3.082, 6.84, 8.035], [0.491, 2.657, 10.695], [7.867, 2.301, 7.112], [8.279, 9.181, 9.137], [9.19, 0.723, 5.372], [6.716, 6.516, 8.888], [3.444, 5.372, 5.93], [4.472, 10.071, 8.564], [1.948, 3.514, 6.93], [8.863, 7.976, 16.673], [4.215, 10.58, 10.064], [2.856, 9.693, 6.16], [8.413, 6.183, 13.246], [9.493, 2.971, 11.126], [3.423, 5.818, 9.216], [6.544, 8.184, 10.877], [7.281, 0.904, 11.981], [8.104, 3.951, 9.131], [0.556, 2.949, 9.122], [3.469, 4.04, 6.88], [3.0, 5.364, 12.576], [7.447, 10.14, 6.907], [4.704, 5.791, 14.742], [4.267, 10.536, 11.678], [9.132, 7.692, 11.177], [1.719, 5.239, 11.605], [8.928, 10.659, 15.898], [3.98, 4.497, 8.385], [5.157, 0.792, 7.738], [2.09, 5.659, 10.082], [8.154, 10.116, 11.559], [1.635, 0.969, 12.698], [7.414, 4.981, 6.844], [8.065, 8.783, 10.685], [0.911, 7.566, 18.047], [0.409, 0.923, 20.564], [8.743, 0.948, 20.311], [7.668, 2.78, 19.946], [7.608, 4.712, 19.171], [9.398, 8.758, 20.957], [7.639, 9.918, 18.107], [10.324, 3.038, 16.053], [2.677, 0.83, 20.492], [7.137, 2.276, 18.069], [9.277, 3.838, 20.93], [2.358, 10.305, 24.525], [5.015, 0.833, 19.229], [2.356, 3.62, 22.999], [2.991, 4.503, 17.639], [5.855, 8.869, 23.005], [2.563, 8.104, 16.838], [4.106, 7.466, 22.519], [5.856, 3.001, 20.772], [9.357, 10.301, 24.53], [7.606, 9.988, 22.712], [2.355, 2.244, 24.472], [10.092, 8.099, 13.605], [4.104, 4.754, 19.269], [4.108, 0.955, 24.097], [5.29, 1.807, 17.484], [7.786, 6.04, 20.631], [2.356, 7.495, 24.475], [0.606, 9.988, 22.709], [0.609, 7.467, 22.518], [0.496, 2.455, 19.42], [0.606, 4.738, 22.707], [5.856, 3.621, 23.0], [7.607, 0.954, 24.098], [2.354, 5.053, 24.526], [7.605, 7.468, 22.519], [1.914, 6.15, 20.485], [4.105, 2.217, 22.516], [7.607, 6.204, 24.098], [0.609, 2.216, 22.514], [9.356, 3.62, 22.999], [7.554, 7.589, 19.475], [5.858, 5.049, 24.528], [6.693, 9.088, 15.837], [4.106, 6.204, 24.1], [7.608, 2.216, 22.515], [7.718, 9.543, 20.065], [0.607, 6.204, 24.097], [9.357, 7.491, 24.472], [0.647, 4.467, 20.196], [4.107, 4.739, 22.711], [4.44, 7.689, 19.377], [9.356, 8.87, 23.003], [1.068, 4.756, 18.192], [4.11, 9.991, 22.708], [9.356, 2.24, 24.468], [9.935, 6.219, 19.897], [2.358, 8.871, 23.002], [3.906, 2.443, 20.277], [0.607, 0.955, 24.095], [6.255, 1.486, 15.564], [3.968, 9.654, 19.916], [3.455, 2.533, 18.202], [5.856, 10.298, 24.534], [2.67, 3.764, 15.636], [9.357, 5.051, 24.526], [2.364, 3.591, 20.946], [4.01, 6.289, 20.617], [2.426, 8.714, 20.936], [0.679, 7.922, 20.214], [5.858, 2.239, 24.467], [7.607, 4.739, 22.709], [5.854, 7.49, 24.474], [9.201, 3.73, 13.745], [5.892, 5.86, 21.085], [3.095, 9.448, 18.068], [0.768, 4.004, 14.606], [4.105, 11.04, 16.247], [6.102, 6.483, 17.476], [8.268, 2.069, 15.294], [5.076, 3.798, 16.61], [6.819, 4.198, 14.352], [5.874, 9.389, 20.872], [2.036, 7.449, 13.718], [3.367, 6.336, 17.035], [5.228, 10.137, 14.883], [0.91, 1.201, 11.238], [1.302, 0.989, 17.122], [1.329, 9.939, 13.089], [0.47, 5.904, 15.669], [4.664, 3.823, 14.656], [0.546, 9.892, 19.382], [1.234, 9.061, 15.601], [10.014, 6.241, 17.426], [3.963, 7.179, 13.325]]}, "run_times": ["melt and quench of 2 cells with the learned potential PET-MAD, 64 runs (166 atoms): 2,063 to 6,003 s each on 4 vCPUs (AMD EPYC, Intel Xeon).", "r²SCAN relaxation, 128 runs (166 atoms): 557 to 3,109 s each on 16 vCPUs (AMD EPYC, Intel Xeon).", "HSE06 single point, 4 runs (166 atoms): 847 to 1,569 s each on 16 vCPUs (AMD EPYC, Intel Xeon)."]}